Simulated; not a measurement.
{"formula": "Sc4HfSb5", "space_group": "Immm", "property": "electric field gradients and quadrupole couplings", "method": {"name": "r²SCAN+rVV10", "program": "dft", "known_error": "In our tests on 74 crystals, 83 quadrupole couplings of various elements lay typically 10% from the measured ones, and within 25% four times in five, though small ones can be far off."}, "notes": ["The gradients are for atoms at rest. Vzz is the tensor's principal value of largest size. A coupling is the size of eQVzz/h, for the isotope's tabulated quadrupole moment Q (Stone, IAEA, INDC(NDS)-0833, 2021). A site's number counts its element's sites in the structure's order.", "Spin–orbit coupling is left out, which can move the gradients at and beside Hf and Sb. In our tests it moved some heavy elements' by next to nothing, and Bi's in Bi₂Se₃ by over half."], "caution": "Some of these results are doubtful; see the notes after them.", "structure": {"cell": {"a": 4.121, "b": 5.83, "c": 20.666}, "sites": [["Sc", "4i", 0, 0, 0.1997], ["Sc", "4i", 0, 0, 0.3994], ["Hf", "2a", 0, 0, 0], ["Sb", "2d", 0.5, 0, 0.5], ["Sb", "4j", 0.5, 0, 0.099], ["Sb", "4j", 0.5, 0, 0.2999]], "relaxed_in": "r²SCAN+rVV10", "starting_structure": "a calculated one from the Alexandria database"}, "values": {"sites": {"Sc1": {"Vzz_1e21_V_per_m2": -0.52, "asymmetry": 0.56, "isotope": "45Sc", "quadrupole_coupling_size_MHz": 2.76, "highest_NQR_line_MHz": 0.572}, "Sc2": {"Vzz_1e21_V_per_m2": 0.12, "asymmetry": 0.18, "isotope": "45Sc", "quadrupole_coupling_size_MHz": 0.637, "highest_NQR_line_MHz": 0.136}, "Hf": {"Vzz_1e21_V_per_m2": -4.2, "asymmetry": 0.55, "isotope": "177Hf", "quadrupole_coupling_size_MHz": 342, "highest_NQR_line_MHz": 71.0}, "Sb1": {"Vzz_1e21_V_per_m2": 0.93, "asymmetry": 0.18, "Vzz_axis": "along b (towards a neighbouring Hf)", "isotope": "121Sb", "quadrupole_coupling_size_MHz": 12.1, "highest_NQR_line_MHz": 3.62}, "Sb2": {"Vzz_1e21_V_per_m2": 0.95, "asymmetry": 0.38, "Vzz_axis": "along a", "isotope": "121Sb", "quadrupole_coupling_size_MHz": 12.5, "highest_NQR_line_MHz": 3.66}, "Sb3": {"Vzz_1e21_V_per_m2": 0.21, "asymmetry": 0.1, "Vzz_axis": "along c", "isotope": "121Sb", "quadrupole_coupling_size_MHz": 2.72, "highest_NQR_line_MHz": 0.814}}}, "ground_state": {"method": "r²SCAN+rVV10", "program": "dft", "energy_above_hull_meV_per_atom": 19, "magnetic_order": "none"}, "notes_on_the_results": {"notes": ["At Sb3, a coarser mesh of k-points changes the gradient by 7%.", "By Löwdin's projections, Sb1's p orbital along the axis of Vzz holds 1.32 electrons, and the two across it 1.34 each on average; Sb2's p orbital along the axis of Vzz holds 1.32 electrons, and the two across it 1.33 each on average; Sb3's p orbital along the axis of Vzz holds 1.36 electrons, and the two across it 1.36 each on average. These counts move charge from anions to cations, so they compare only between sites with like neighbours, and to about 0.03 electron. In our tests an imbalance of under 0.2 electron followed the gradient poorly.", "At Sc1, Sc2 and Hf, a coarser mesh of k-points may change the gradient by up to a quarter, or by 0.04 × 10²¹ V/m² where it is small."]}, "run_times": {"this_property": ["r²SCAN+rVV10 single point with electric field gradients, 2 runs (10 atoms): 21 s (768 k-points) and 32 s (1,620 k-points) on 16 vCPUs (AMD EPYC).", "r²SCAN+rVV10 single point (10 atoms, 392 k-points): 17 s on 16 vCPUs (AMD EPYC).", "Together these used 19 vCPU-minutes."]}}